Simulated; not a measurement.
{"formula": "Sc3Hf2Si4", "space_group": "P4_12_12", "property": "surface energy and work function", "of": {"face": "(0 0 1)", "terminations": ["half a plane of Sc, with Sc at 0.45 Å and Si at 0.81 Å beneath it as cut", "half a plane of Sc, with Sc at 0.45 Å and Si at 0.82 Å beneath it as cut"]}, "method": {"name": "r²SCAN on a slab", "program": "dft", "known_error": "In our r²SCAN tests, work functions were 0.2 eV too low on average and up to 0.7 (37 faces of 16 crystals), and five elements' mean surface energies within 21% of measurement; compounds' are untested."}, "notes": ["The surface stress is rough: in our test on one face of a metal, it went from 0.8 to 1.9 N/m with the mesh and the thickness.", "The cut leaves half of one plane on each side, and a face that ends in a whole plane can have very different values.", "The cut breaks 17.5 Sc–Si (2.72 to 3.10 Å), 11.7 Sc–Hf (3.07 to 3.42 Å), 9.7 Sc–Sc (3.31 to 3.60 Å), 7.8 Hf–Si (2.73 to 2.79 Å), 3.9 Hf–Hf (3.49 to 3.59 Å) and 3.9 Si–Si (2.49 Å) bonds per nm², for the two new faces together.", "The slab's two sides differ, so its energy and stress are their means, and any pair of numbers is in the order of the terminations.", "The slab is bare and stoichiometric. A learned potential (PET-OMat) chose its cut and starting positions, from which r²SCAN relaxed it, with its middle held. A reconstruction may have been missed, and no other thickness was tried.", "The values leave out spin–orbit coupling."], "values": {"mean_surface_energy_J_per_m2": 1.67, "work_function_eV": [3.57, 3.59], "mean_tensile_surface_stress_averaged_over_directions_N_per_m": 1.5, "outer_atoms_move_out_from_slab_middle_A": [{"Sc": -0.05}, {"Sc": -0.05}]}, "structure": {"cell": {"a": 7.162, "c": 12.948}, "sites": [["Sc", "4a", 0.1776, 0.1776, 0], ["Sc", "8b", 0.0052, 0.6506, 0.7151], ["Hf", "8b", -0.0012, 0.8578, 0.1232], ["Si", "8b", 0.0529, 0.2988, 0.8129], ["Si", "8b", 0.1476, 0.7926, 0.927]], "relaxed_in": "r²SCAN", "starting_structure": "a calculated one from the Materials Project", "slab": {"atoms": 72, "thickness_A": 12.9, "surface_cell": {"a": 7.16, "b": 14.32, "gamma": 90.0}}}, "ground_state": {"method": "r²SCAN", "program": "dft", "energy_above_hull_meV_per_atom": 26, "magnetic_order": "none"}, "notes_on_the_results": {"notes": ["Another cut of this face gives 1.67 J/m², as the mean of its two sides."]}, "run_times": {"this_property": ["The learned potential PET-OMat, first guess at the structure, which DFT may not use (36 atoms): 15 s on 4 vCPUs (Intel Xeon).", "The learned potential PET-OMat, screening and relaxations of candidate slabs, 4 runs: from 51 s (at most 112 atoms, 1 face) to 3.0 min (at most 112 atoms, 9 faces) on 16 vCPUs (AMD EPYC), summing to 7.4 min.", "r²SCAN relaxation in a fixed cell, 6 runs (cell with vacuum): from 90 s (36 atoms, 36 k-points, 5 steps) to 3.7 min (108 atoms, 12 k-points, 6 steps) on 16 vCPUs (AMD EPYC), summing to 14 min.", "r²SCAN single point, 10 runs: from 60 s (36 atoms, 384 k-points) to 3.6 min (108 atoms, 30 k-points, cell with vacuum) on 16 vCPUs (AMD EPYC), summing to 23 min.", "Together these used 12 vCPU-hours.", "These runs were for 6 cuts of its faces together."]}}